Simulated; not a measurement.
{"formula": "C13H10N2O4", "space_group": "P-1", "property": "effective masses", "method": {"name": "r²SCAN+rVV10 without spin–orbit coupling or phonons, as the bare bands' conductivity masses, averaged over each edge's carriers at 300 K", "program": "The DFT code and BoltzTraP2 26.3.1"}, "notes": ["A carrier's mass is the harmonic mean over directions.", "The distance to the next band is the least at one k-point, among the states within 0.1 eV of the edge.", "Coordinates of k are in the reciprocal axes of the conventional cell.", "The remaining notes are on the crystal's structure and ground state.", "In a crystal of molecules, the gap in r²SCAN+rVV10 was typically 35 to 45% narrower than by G₀W₀ in our tests."], "caution": "Some of these results are doubtful; see the notes after them.", "structure": {"cell": {"a": 7.515, "b": 8.141, "c": 9.144, "alpha": 102.4, "beta": 92.67, "gamma": 96.05}, "sites": [["C", "2i", 0.0079, 0.3807, 0.1311], ["C", "2i", 0.0741, 0.7452, 0.9878], ["C", "2i", 0.0955, 0.5151, 0.7783], ["C", "2i", 0.2425, 0.0076, 0.5539], ["C", "2i", 0.2468, 0.8496, 0.5858], ["C", "2i", 0.2614, 0.7736, 0.0194], ["C", "2i", 0.2831, 0.0324, 0.4125], ["C", "2i", 0.2803, 0.5359, 0.8094], ["C", "2i", 0.2888, 0.7164, 0.4747], ["C", "2i", 0.3237, 0.9008, 0.2973], ["C", "2i", 0.3246, 0.7427, 0.3335], ["C", "2i", 0.361, 0.9144, 0.1391], ["C", "2i", 0.3607, 0.6625, 0.9279], ["H", "2i", 0.0331, 0.4192, 0.6838], ["H", "2i", 0.152, 0.3921, 0.152], ["H", "2i", 0.2102, 0.1133, 0.6381], ["H", "2i", 0.2166, 0.8313, 0.6961], ["H", "2i", 0.2906, 0.5909, 0.4967], ["H", "2i", 0.3316, 0.0357, 0.1191], ["H", "2i", 0.3523, 0.6369, 0.2464], ["H", "2i", 0.3626, 0.4544, 0.7392], ["H", "2i", 0.5048, 0.9097, 0.1274], ["H", "2i", 0.5052, 0.6791, 0.9493], ["O", "2i", 0.0172, 0.982, 0.1621], ["O", "2i", 0.1808, 0.2942, 0.4697], ["O", "2i", 0.2075, 0.2017, 0.9366], ["O", "2i", 0.3689, 0.2537, 0.2976], ["N", "2i", 0.046, 0.1516, 0.9233], ["N", "2i", 0.2767, 0.2042, 0.3908]], "relaxed_in": "r²SCAN+rVV10", "starting_structure": "a measured one from the Crystallography Open Database"}, "values": {"electron_mass_mₑ": 4.7, "electron_masses_by_direction_mₑ": {"at 3° from b": 2.3, "at 5° from the normal to the bc plane": 8.0, "at 3° from the normal to the ab plane": 12}, "electron_density_of_states_mass_mₑ": 4.3, "effective_density_of_conduction_states_at_300_K_per_cm3": 2.2e+20, "conduction_bottom_at": "zone-boundary point k = (0, 0, 0.5)", "distance_to_the_next_conduction_band_eV": 0.28, "hole_mass_mₑ": 5.8, "hole_masses_by_direction_mₑ": {"at 16° from [111]": 3.0, "at 19° from [11−1]": 7.2, "at 12° from [1−10]": 23}, "hole_density_of_states_mass_mₑ": 7.2, "effective_density_of_valence_states_at_300_K_per_cm3": 4.9e+20, "valence_top_at": "near k = (0.34, −0.25, 0.38)", "distance_to_the_next_valence_band_eV": 0.15}, "ground_state": {"method": "r²SCAN+rVV10", "program": "dft", "energy_above_hull_meV_per_atom": 443, "magnetic_order": "none"}, "notes_on_the_results": {"notes": ["HSE06 puts the valence top at zone-boundary point k = (0.5, −0.5, 0.5), so the holes' masses may differ from these.", "The remaining notes are on the crystal's structure and ground state.", "Its volume ends 7% smaller than in the measured structure from which it began. The calculation leaves out thermal and zero-point expansion."], "on_the_method": {"known_error": "We have no test on crystals of molecules or on bands as narrow as its electrons' and holes', whose masses depend strongly on the functional, and whose real carriers often hop as small polarons."}}, "run_times": {"this_property": ["r²SCAN+rVV10 single point with band energies, 6 runs (58 atoms, 18 k-points): from 7 s (bands at 1 k-point) to 60 s (bands at 320 k-points) on 16 vCPUs, summing to 3.0 min.", "BoltzTraP2, band interpolation and Boltzmann transport (58 atoms, 7 bands, 350 irreducible k-points): 8 s on 4 vCPUs (Intel Xeon).", "Together these used 49 vCPU-minutes."]}}